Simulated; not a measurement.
{"material": "amorphous In₈₃Sn₁₇ oxide", "nominal_atomic_percent": {"In": 32.11, "O": 61.32, "Sn": 6.58}, "how_its_cells_were_made": "The learned potential PET-MAD-S 1.6 cooled 6 melts of about 100 atoms (starting temperature 3100 to 3400 K) at 71 to 230 K/ps, with its pressure corrected to DFT's, to 45% of their starting temperature, and then to 300 K in a few ps. VASP, in r²SCAN+rVV10 without spin, then relaxed each glass's atoms and volume at 0 K. Springs kept the hot anions from pairing. So fast a quench leaves more disorder than a real glass has, and the composition may really crystallise or unmix.", "remarks": ["Some of these results are doubtful; see the notes after them."], "cell": "Number 1 of 5. One cell's values scatter about the glass's.", "atoms_in_the_cell": {"In": 32, "O": 62, "Sn": 7}, "structure": {"method": "A learned potential's quench, last relaxed in r²SCAN+rVV10 by our DFT code.", "cubic_cell_side_angstrom": 11.07, "positions_angstrom": {"In": [[4.66, 9.67, 2.58], [2.57, 2.38, 2.07], [5.87, 5.55, 8.3], [8.67, 10.33, 2.76], [0.06, 8.0, 9.53], [6.36, 3.06, 5.54], [0.94, 2.48, 10.42], [0.54, 10.67, 1.19], [8.77, 7.13, 4.58], [5.18, 9.09, 8.27], [4.49, 4.93, 2.8], [2.16, 10.63, 8.8], [8.87, 4.7, 6.64], [3.29, 4.7, 5.76], [5.92, 1.8, 2.35], [3.7, 1.37, 4.81], [0.46, 2.53, 6.91], [5.47, 7.63, 5.18], [8.71, 1.59, 7.58], [0.41, 4.69, 3.79], [6.01, 0.99, 9.05], [3.44, 2.62, 8.25], [0.99, 5.47, 0.76], [2.89, 8.46, 0.08], [10.98, 10.23, 5.37], [0.44, 7.08, 6.19], [9.29, 4.97, 9.78], [2.38, 5.48, 8.98], [6.11, 7.07, 11.02], [8.25, 8.03, 7.6], [9.66, 1.76, 4.27], [8.17, 9.88, 10.59]], "O": [[8.14, 1.21, 9.64], [0.3, 4.43, 10.09], [4.33, 2.82, 6.25], [3.44, 9.02, 9.28], [6.31, 9.3, 3.92], [1.79, 5.96, 4.79], [7.29, 6.82, 5.9], [8.42, 11.03, 4.71], [8.65, 5.95, 2.72], [1.97, 1.09, 0.65], [4.16, 0.63, 2.59], [1.37, 1.52, 8.57], [9.84, 9.52, 0.94], [0.93, 3.76, 1.97], [9.07, 3.95, 0.54], [1.09, 9.67, 10.36], [3.67, 8.45, 3.99], [5.36, 2.96, 9.2], [10.46, 1.25, 0.2], [5.98, 1.33, 4.38], [6.28, 10.16, 9.75], [3.2, 3.26, 3.86], [4.78, 8.44, 0.96], [7.09, 5.06, 10.0], [8.49, 2.89, 5.58], [1.39, 9.69, 7.08], [2.83, 3.63, 10.03], [9.35, 9.06, 9.06], [4.55, 5.82, 10.21], [4.33, 3.3, 1.39], [4.52, 10.72, 5.74], [6.79, 1.11, 7.02], [7.59, 0.23, 1.26], [4.0, 0.6, 8.47], [9.21, 6.19, 8.07], [1.16, 8.53, 4.75], [6.89, 4.31, 7.07], [7.71, 8.1, 0.7], [1.98, 9.1, 1.9], [10.15, 5.65, 5.23], [6.76, 9.34, 6.83], [9.35, 8.48, 3.25], [0.22, 6.62, 2.45], [1.93, 3.91, 7.2], [1.78, 6.85, 10.53], [2.88, 6.11, 2.05], [4.77, 5.74, 4.67], [6.46, 7.5, 8.85], [6.32, 3.75, 3.43], [6.09, 5.41, 1.38], [10.32, 0.85, 6.45], [0.24, 2.93, 4.82], [8.6, 2.45, 2.56], [10.63, 0.07, 3.27], [6.74, 2.75, 0.7], [2.0, 0.14, 4.93], [10.16, 6.66, 10.95], [9.82, 8.43, 6.07], [4.08, 8.19, 6.64], [9.81, 3.32, 8.03], [0.99, 6.82, 8.07], [3.96, 5.45, 7.59]], "Sn": [[8.65, 1.92, 0.48], [6.56, 10.76, 5.46], [2.88, 9.51, 5.69], [7.73, 4.32, 2.06], [1.99, 7.5, 3.19], [5.33, 4.06, 10.86], [9.47, 7.5, 1.52]]}}, "density": {"method": "The volume that VASP's r²SCAN+rVV10 gave after the learned potential's quench.", "known_error": "It was 4% from the measured density (root mean square) in 45 oxide glasses and dense films.", "g_per_cm3": 6.73}, "thermal_conductivity": {"method": "Calculated by the harmonic theory of Allen and Feldman, in r²SCAN+rVV10 without spin, by our plane-wave PAW DFT code. That relaxed the cell's atoms again at its volume, to 0.003 eV/Å, and found its force constants by perturbation theory, at 500 eV and Γ. They were interpolated to 4×4×4 wavevectors, with the long-ranged forces of the Born charges. A mode's diffusivity sums its couplings to the others by the heat flux, and we gave that sum's delta function a Gaussian's standard deviation of 1 meV, which is four spacings of the lower half of the modes. The modes have Bose–Einstein statistics, and the structure is frozen at every temperature. Anharmonicity, the long free paths of sound waves, any electrons' heat and a film's interfaces are left out.", "known_error": "It usually reads low, and it failed its check on films. For about 55 bulk oxide glasses at room temperature, it gave a median 0.8 of the measured value, and 0.65 to 1.1 for eight in ten. About a quarter of those were measured as diffusivities, which we multiplied by our own heat capacities. For 19 oxide and nitride films the median was 0.8 too, but that range was 0.5 to 1.6, and it predicted the changes between one laboratory's films no better than assuming none. In–Zn and In–Ga–Zn oxides read 0.45 to 0.75, and no oxide of Hf or Zr could be checked. Other temperatures are nearly unchecked, and the cold values can be much lower still, as Si₃N₄'s was at 100 K.", "at_300_k_w_per_m_k": 0.763, "along_x_y_and_z_at_300_k_w_per_m_k": [0.752, 0.763, 0.773], "by_temperature_w_per_m_k": {"100 K": 0.435, "150 K": 0.567, "200 K": 0.658, "250 K": 0.72, "300 K": 0.763, "400 K": 0.814, "500 K": 0.842, "600 K": 0.858}}, "dielectric_response": {"method": "Perturbation theory in r²SCAN+rVV10 by our DFT code, on a shifted 2×2×2 mesh, with the ions' part from the harmonic modes at Γ. One soft mode can dominate that part in a cell.", "known_error": "These weren't themselves checked against measurements. In 356 oxide cells both constants were a median 2% above those of a method in VASP, whose static constant erred by about 25% against measured oxides. That one was 1.6 to 1.8 times too high for five of nine films with much La or Zr, and only 0.4 to 0.6 of the four highest measured constants, those of Nb₂O₅, SrTa₂O₆, LaLuO₃ and a bismuth borate.", "electronic_dielectric_constant": 4.43, "static_dielectric_constant": 16.3, "mean_born_charges_e": {"In": 3.26, "O": -2.13, "Sn": 3.99}}, "notes_on_the_results": {"remarks": ["3 of the 6 melts showed Bragg peaks at first, and ended amorphous only when cooled again, faster.", "1 of the 6 melts ended with crystallites or stacked layers, and is left out."]}, "run_times": ["r²SCAN+rVV10 relaxation, perturbation theory with a field and Allen–Feldman sums in our DFT code (101 atoms): 698 s on 16 vCPUs (AMD EPYC)."]}